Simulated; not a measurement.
{"formula": "Cr2VO6", "space_group": "Pbcn", "property": "relaxed structure and formation energy", "method": {"name": "r²SCAN+U (U = 1 eV on Cr and 1 eV on V)", "program": "dft", "known_error": "On oxides and halides with a U in our tests, it missed measured formation enthalpies by 0.03 eV per atom and volumes by 1% on average. Its competing phases and elements may have used any of our builds. Put on one zero, their energies agreed within 0.13 meV per atom in nine of ten, but about one magnetic run in fifty ended in another state."}, "notes": ["A learned potential took the relaxation's first steps, and DFT finished it. No distortion of lower symmetry was looked for, except any that an order of spins or orbitals brings, so the crystal may be unstable against one.", "The hull is built from a list of measured and predicted phases of these elements, in the same method. Most of those were relaxed by a learned potential and then loosely by DFT, which in a few left the potential's cell as it was.", "The energies of the metals with a U, and of O₂, F₂ and Cl₂, each have a shift that is fitted to measured formation enthalpies.", "The states at the Fermi level are averaged over about 0.1 eV.", "A label such as O1 counts that element's sites, in the structure's order.", "The formation energy is relative to Cr's fitted energy, V's fitted energy and O₂'s fitted energy.", "r²SCAN+U can choose the wrong magnetic order, or give one to a crystal that really has none."], "caution": "Some of these results are doubtful; see the notes after them.", "values": {"formation_energy_eV_per_atom": -2.199, "energy_above_hull_meV_per_atom": 72, "band_gap_eV": 0.0, "states_at_fermi_level_per_eV_per_atom": 0.33, "unenhanced_sommerfeld_coefficient_mJ_per_K2_per_mol_of_atoms": 0.79, "density_g_per_cm3": 4.54, "volume_Å3_per_atom": 10.2, "magnetic_order": "ferromagnetic", "kind_of_order_is_decided_in_this_method": false, "net_moment_μB_per_formula_unit": 5.0, "dimensions_of_bonding": 3, "is_polar": false, "nearest_neighbours_Å": {"V–O": 1.76, "Cr–O": 1.87}, "neighbours": {"Cr": "6 O at 1.87 to 2.01 Å [CrO₆ octahedron, angles 77 to 103°]", "V": "6 O (2 at 1.76, 2 at 1.85 and 2 at 2.03 Å) [VO₆ octahedron, uneven bonds, angles 75 to 107°]", "O1": "2 V at 1.85 and 2.03 Å and 1 Cr at 1.95 Å", "O2": "1 V at 1.76 Å and 2 Cr at 1.97 and 2.01 Å", "O3": "3 Cr (1 at 1.87, 1 at 1.89 and 1 at 1.92 Å)"}, "shortest_distances_of_other_pairs_Å": {"Cr–V": 2.86, "Cr–Cr": 2.95, "V–V": 3.08}, "lowest_mixture_of_other_formulas": [{"formula": "CrVO4", "space_group": "Cmcm", "share_of_atoms": 0.667, "formation_energy_eV_per_atom": -2.367, "structure_is_from": "the Materials Project"}, {"formula": "CrO2", "space_group": "P4_2/mnm", "share_of_atoms": 0.333, "formation_energy_eV_per_atom": -2.077, "structure_is_from": "the Materials Project"}], "energy_above_that_mixture_meV_per_atom": 72}, "structure": {"cell": {"a": 13.641, "b": 5.348, "c": 5.033}, "sites": [["Cr", "8d", 0.1751, 0.144, -0.0093], ["V", "4c", 0, 0.6663, 0.25], ["O", "8d", 0.0716, 0.3872, 0.0574], ["O", "8d", 0.0926, 0.1173, 0.6696], ["O", "8d", 0.2412, 0.1268, 0.3276]], "relaxed_in": "r²SCAN+U (U = 1 eV on Cr and 1 eV on V)", "before_relaxation": {"source": "a calculated one from the Materials Project", "space_group": "Pbcn", "cell": {"a": 13.907, "b": 5.424, "c": 5.172}, "sites": [["Cr", "8d", 0.1743, 0.1423, 0.0094], ["V", "4c", 0, 0.6584, 0.25], ["O", "8d", 0.0698, 0.3901, 0.0625], ["O", "8d", 0.0935, 0.117, 0.6905], ["O", "8d", 0.2401, 0.1298, 0.3468]]}}, "notes_on_the_results": {"notes": ["Through its 6 O, Cr shares edges with 2 Cr and 1 V, and corners with 4 Cr (Cr–O–Cr 127 to 130°) and 2 V. Through its 6 O, V shares edges with 2 Cr and 2 V, and corners with 4 Cr.", "Another structure of this formula, one from the Materials Project in space group P4_2/mnm, lies 33 meV per atom below the crystal. That structure has a formation energy of −2.231 eV per atom and 9.6 Å³ per atom, and is listed with 18 atoms in its primitive cell. On its own mesh of k-points, that structure's gap is zero in r²SCAN+U (a full calculation may find another magnetic order, and a gap that differs by about 1 eV).", "The magnetic order is undecided, since the lowest states are too close to rank with confidence.", "Occupations of the d shells' natural orbitals, out of 1 for each spin, with U = 1 eV on Cr and 1 eV on V: Cr, majority 0.96, 0.92, 0.79, 0.37, 0.35 and minority 0.27, 0.26, 0.13, 0.11, 0.10; V, majority 0.38, 0.37, 0.34, 0.31, 0.28 and minority 0.37, 0.34, 0.26, 0.25, 0.23.", "The electrons with a U may settle in several states, and this is the lowest that a search found in this cell.", "Its Fermi level lies about 0.3 eV below a gap of about 0.5 eV, with 4 holes between them for every 36 atoms.", "The crystal comes out as a metal with its U, which suits insulators: a U favours moments, and an order of charges or orbitals that would open a gap can be missed."]}, "run_times": {"relaxation_and_ground_state": ["The learned potential PET-OMat, first guess at the structure, which DFT may not use (36 atoms): 13 s on 4 vCPUs (AMD EPYC).", "r²SCAN+U single point, 81 runs: from 8 s (36 atoms, 36 k-points, spin-polarised) to 2.2 min (36 atoms, 240 k-points, spin-polarised) on 16 vCPUs (AMD EPYC), summing to 40 min.", "r²SCAN+U single point, 6 runs (36 atoms, 18 k-points, spin-polarised, light settings): 13 to 17 s each on 4 vCPUs (AMD EPYC), summing to 95 s.", "r²SCAN+U search for the lowest filling of the orbitals, 2 runs (36 atoms, 8 k-points, spin-polarised, light settings): 16 to 69 s each on 4 vCPUs (AMD EPYC).", "r²SCAN+U relaxation, 6 runs (spin-polarised): from 41 s (36 atoms, 100 k-points, 9 steps) to 3.9 min (36 atoms, 100 k-points, 13 steps) on 16 vCPUs (AMD EPYC), summing to 11 min.", "r²SCAN+U single point with band energies, 3 runs (36 atoms, 240 k-points, spin-polarised): from 23 s (bands at 6 k-points) to 50 s (bands at 128 k-points) on 16 vCPUs (AMD EPYC), summing to 1.7 min.", "Together these used 14 vCPU-hours."]}}